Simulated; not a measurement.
{"formula": "Ag6Al5", "space_group": "P-1", "property": "plasma frequency and Fermi velocity", "method": {"name": "r²SCAN", "program": "The DFT code and BoltzTraP2 26.3.1", "known_error": "In our tests on 28 metals, its plasma frequencies missed the measured ones by 13% in the median and were mostly too high, most of all in the magnets Fe and FeSn, at 1.7 and 2.6 times the measured."}, "notes": ["The sums over the Fermi surface are at 300 K, without spin–orbit coupling. The plasma frequency is Drude's, unscreened. All electrons are taken to have one mean free path λ, which isn't calculated. Correlations that make electrons heavier are left out."], "caution": "Some of these results are doubtful; see the notes after them.", "values": {"plasma_frequency_eV": 5.98, "rms_fermi_velocity_1e5_m_per_s": 9.26, "resistivity_times_mean_free_path_1e-16_ohm_m2": 13.7, "lowest_plasma_frequency_eV": 5.16, "highest_plasma_frequency_eV": 7.1, "resistivity_times_mean_free_path_along_best_axis_1e-16_ohm_m2": 10.1, "resistivity_times_mean_free_path_along_worst_axis_1e-16_ohm_m2": 17.8}, "structure": {"cell": {"a": 4.926, "b": 5.055, "c": 7.415, "alpha": 93.08, "beta": 96.33, "gamma": 99.33}, "sites": [["Ag", "2i", 0.103, 0.188, 0.3736], ["Ag", "2i", 0.2695, 0.5448, 0.0954], ["Ag", "2i", 0.443, 0.9134, 0.8118], ["Al", "1a", 0, 0, 0], ["Al", "2i", 0.1861, 0.3627, 0.7338], ["Al", "2i", 0.3587, 0.7238, 0.456]], "relaxed_in": "r²SCAN", "starting_structure": "a calculated one from the Alexandria database"}, "ground_state": {"method": "r²SCAN", "program": "dft", "energy_above_hull_meV_per_atom": 45, "magnetic_order": "none"}, "notes_on_the_results": {"notes": ["The plasma frequency is 7.10 eV at 17° from b, 5.49 at 15° from [10−1] and 5.16 at 18° from [111], with a root mean square of 5.98. On their own k-mesh, these sums have 0.26 states per eV and atom at the Fermi level.", "The resistivity times λ is 10.1 × 10⁻¹⁶ Ω m² at 16° from b, 15.5 at 23° from a and 17.8 at 10° from [111], with a harmonic mean of 13.7.", "A check of the slopes at some points suggests that the interpolation makes the plasma frequency about 5% too low.", "The remaining notes are on the crystal's structure and ground state.", "Another structure of this formula, one from Alexandria in space group Cm, lies 8 meV per atom below the crystal."]}, "run_times": {"this_property": ["r²SCAN single point with band energies, 26 runs (11 atoms, 288 k-points): from 8 s (bands at 211 k-points) to 54 s (bands at 1,024 k-points) on 16 vCPUs, summing to 11 min.", "BoltzTraP2, band interpolation and Boltzmann transport, 3 runs (11 atoms, 6 bands): from 7 s (211 irreducible k-points) to 16 s (1,622 irreducible k-points) on 4 vCPUs (AMD EPYC), summing to 31 s.", "BoltzTraP2, band interpolation and Boltzmann transport, 2 runs (11 atoms, 6 bands): 50 s (4,762 irreducible k-points) and 8.8 min (13,322 irreducible k-points) on 32 vCPUs (Intel Xeon).", "Together these used 8.1 vCPU-hours."]}}